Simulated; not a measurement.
{"formula": "C18H28N2Si2", "space_group": "P-1", "property": "orbital make-up of the electronic states", "method": {"name": "r²SCAN+rVV10, with Löwdin's projections of the states", "program": "our DFT code", "known_error": "In our tests on 61 crystals, our DFT code and VASP agreed within 0.05 eV on a centre and 1 point on a share nine times in ten, but another choice of orbitals often changes a share by 10 to 60% of itself, and typically moves a centre by 0.1 eV, or by 0.3 for an early metal's d and 0.7 for a metal's p."}, "notes": ["Our DFT code projects the states on free atoms' orbitals, made orthogonal by Löwdin's method, and our own script averages over energy, so counts and shares are approximate.", "A shell's centre is the mean energy of the middle 80% of its filled states, over all its element's atoms, and its marks are the means around their 10% and 90% points. Its count includes its share of the bonds, so a formally empty shell has one too.", "What a shell has below the lowest energy that is counted, as in the 2s bands of N, O and F, is left out, so its count can be short.", "Energies are from the valence-band top, and states are counted down to −12 eV. A shell may have gaps between its marks, so its centre is a mean and needn't be a level. Weight in a distant band can pull a mark far out, and the centre too.", "The shares of the highest filled and the lowest empty state are means over any states that are degenerate with them. Those within 0.3 eV can differ, since a flatter band nearby can outweigh that state.", "The rest of the states lies in shells that aren't named, such as most elements' outer s, or in no orbital, as between the atoms.", "The remaining notes are on the crystal's structure and ground state.", "In a crystal of molecules, the gap in r²SCAN+rVV10 was typically 35 to 45% narrower than by G₀W₀ in our tests."], "structure": {"cell": {"a": 6.045, "b": 6.302, "c": 13.579, "alpha": 78.02, "beta": 89.06, "gamma": 63.78}, "sites": [["N", "2i", 0.2523, 0.2033, 0.0468], ["H", "2i", 0.0009, 0.6438, 0.1961], ["H", "2i", 0.0278, 1.0112, 0.3512], ["H", "2i", 0.0828, 0.1955, 0.5892], ["H", "2i", 0.1677, 0.8177, 0.4694], ["H", "2i", 0.1718, 0.2765, 0.3972], ["H", "2i", 0.2873, 0.9213, 0.849], ["H", "2i", 0.3012, 0.5388, 0.1565], ["H", "2i", 0.2672, 0.5247, 0.7171], ["H", "2i", 0.3633, 0.5103, 0.9453], ["H", "2i", 0.2994, 0.4509, 0.5973], ["H", "2i", 0.4445, 0.2209, 0.4658], ["H", "2i", 0.4829, 0.8456, 0.1065], ["H", "2i", 0.407, 0.2178, 0.7081], ["H", "2i", 0.4595, 0.1556, 0.3452], ["Si", "2i", 0.3023, 0.5977, 0.3292], ["C", "2i", 0.0194, 0.3809, 0.0308], ["C", "2i", 0.0845, 0.8278, 0.3967], ["C", "2i", 0.1069, 0.9242, 0.1387], ["C", "2i", 0.1336, 0.8873, 0.8764], ["C", "2i", 0.1669, 0.6726, 0.1947], ["C", "2i", 0.1781, 0.6583, 0.9304], ["C", "2i", 0.2919, -0.0154, 0.0986], ["C", "2i", 0.3483, 0.2846, 0.3902], ["C", "2i", 0.3899, 0.3977, 0.6735]], "relaxed_in": "r²SCAN+rVV10", "starting_structure": "a measured one from the Crystallography Open Database"}, "values": {"filled_shells": {"N 2p": {"electrons_per_atom": 3.5, "centre_eV": -3.24, "lower_mark_eV": -8.4, "upper_mark_eV": -0.6}, "H 1s": {"electrons_per_atom": 0.6, "centre_eV": -4.93, "lower_mark_eV": -7.6, "upper_mark_eV": -3.1}, "Si 3p": {"electrons_per_atom": 1.5, "centre_eV": -3.02, "lower_mark_eV": -5.7, "upper_mark_eV": -1.6}, "C 2p": {"electrons_per_atom": 3.1, "centre_eV": -4.53, "lower_mark_eV": -8.1, "upper_mark_eV": -1.6}}, "shares_within_0.3_eV_of_the_valence_band_top_percent": {"C 2p": 85, "N 2p": 6, "Si 3p": 4, "H 1s": 3, "the rest": 2}, "shares_within_0.3_eV_of_the_conduction_band_bottom_percent": {"C 2p": 70, "N 2p": 20, "H 1s": 3, "Si 3p": 2, "the rest": 5}, "shares_of_the_highest_filled_state_percent": {"C 2p": 87, "N 2p": 6, "Si 3p": 3, "H 1s": 2, "the rest": 1}, "shares_of_the_lowest_empty_state_percent": {"C 2p": 70, "N 2p": 23, "H 1s": 2, "Si 3p": 1, "the rest": 4}}, "ground_state": {"method": "r²SCAN+rVV10", "program": "our DFT code", "energy_above_hull_meV_per_atom": 158, "magnetic_order": "none"}, "notes_on_the_results": {"notes": ["The remaining notes are on the crystal's structure and ground state.", "Its volume ends 11% smaller than in the measured structure from which it began. The calculation leaves out thermal and zero-point expansion."]}, "run_times": {"this_property": ["Our DFT code, r²SCAN+rVV10 single point with density of states (50 atoms, 75 k-points, 500-point k-mesh for the density of states): 2.9 min on 16 vCPUs (Intel Xeon)."]}}